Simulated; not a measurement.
{"formula": "LaScZn2", "space_group": "P4/mmm", "property": "electric field gradients and quadrupole couplings", "method": {"name": "r²SCAN", "program": "dft", "known_error": "In our tests on 74 crystals, none a known magnet or with a U, 83 quadrupole couplings lay typically 10% from the measured ones, but small ones can be far off, and in four salts with nearly degenerate d orbitals Fe's Mössbauer splittings were mostly 1.6 to 3 times too large."}, "notes": ["The gradients are for atoms at rest. Vzz is the tensor's principal value of largest size. A coupling is the size of eQVzz/h, for the isotope's tabulated quadrupole moment Q (Stone, IAEA, INDC(NDS)-0833, 2021).", "The gradients are those of the magnetic state, whose order, uneven filling of the orbitals or slight distortion can give a site a gradient or an asymmetry that the structure's symmetry forbids. Where it makes a site's atoms differ, the largest is given. An NQR line leaves out the hyperfine field of that order, which would split it."], "caution": "Some of these results are doubtful; see the notes after them.", "structure": {"cell": {"a": 3.493, "c": 7.264}, "sites": [["La", "1a", 0, 0, 0], ["Sc", "1b", 0, 0, 0.5], ["Zn", "2h", 0.5, 0.5, 0.3003]], "relaxed_in": "r²SCAN", "starting_structure": "a calculated one from the Alexandria database"}, "values": {"sites": {"La": {"Vzz_1e21_V_per_m2": -13.8, "asymmetry": 0.0, "isotope": "139La", "quadrupole_coupling_size_MHz": 69.0, "highest_NQR_line_MHz": 14.8}, "Sc": {"Vzz_1e21_V_per_m2": 2.17, "asymmetry": 0.0, "Vzz_axis": "along c", "isotope": "45Sc", "quadrupole_coupling_size_MHz": 11.6, "highest_NQR_line_MHz": 2.48}, "Zn": {"Vzz_1e21_V_per_m2": -1.68, "asymmetry": 0.0, "isotope": "67Zn", "quadrupole_coupling_size_MHz": 4.95, "highest_NQR_line_MHz": 1.49}}}, "ground_state": {"method": "r²SCAN", "program": "dft", "energy_above_hull_meV_per_atom": 26, "magnetic_order": "ferromagnetic", "kind_of_order_is_decided_in_this_method": false}, "notes_on_the_results": {"notes": ["At La and Zn, a coarser mesh of k-points may change the gradient by up to a quarter, or by 0.04 × 10²¹ V/m² where it is small.", "The remaining notes are on the crystal's structure and ground state.", "The magnetic order is undecided, since the lowest states are too close to rank with confidence. DFT often gives a metal weak moments that the real one lacks, so this one's may not be real."]}, "run_times": {"this_property": ["r²SCAN single point with electric field gradients, 2 runs (4 atoms, spin-polarised): 38 s (4,536 k-points) and 81 s (11,264 k-points) on 16 vCPUs (AMD EPYC)."]}}